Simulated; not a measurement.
{"series": "Core levels of the products of the adsorption of the compounds MF4 on bare Si(100), with buckled dimers (p(2×2))", "what_changes": "the central atom M", "about": "These values are gathered from the members' own records, and the series may have further members that aren't given here. A pair of members is compared in the methods that have both. The methods disagree on it if two put it in opposite orders, each by more than any stated margin, and it's otherwise too close to tell if one is within that margin. Signs are counted likewise. A percentage is null where the mean size is within the margin. Agreement between methods doesn't show that they're right.", "quantities": [{"quantity": "shift of the named atom's line from the free molecule's, in eV", "methods_and_checks": ["Plane-wave PAW DFT in VASP 6.6.1, as the difference of total energies with and without a core hole, corrected on a surface for the hole's periodic images. Each functional takes the same structure, which r²SCAN+rVV10 in our DFT code relaxed, mostly from a learned potential's proposal. Each element's binding energies are tied to one measured line, so the functionals' agreement on their size shows little, and it's their changes between members that test them. The runs have a frozen core, and on our test molecules r²SCAN's 2p shifts of Al, Si, P and S were on average 6 to 7% larger than all-electron PySCF's, by up to 0.6 eV, and some metals' were off by as large a share or more. A small shift whose initial- and final-state parts nearly cancel can be off by a larger one. A member with unlike atoms of an element gives the sort that its note names. Unless the quantity names an element, that atom can be of another element from one member to the next, as the one that binds comes first. Outside metals each face has its own zero, its vacuum level, so a change of binding energy between faces includes that of their potentials, and spectra wouldn't show it as it stands. Members can differ in their site and coverage, and their own records have the known errors."], "members": [{"member": "SiF4", "note": "2p3/2 of Si in F3Si, bonded to 3 F, and to Si of the surface; counted from free SiF4's Si bonded to 4 F; its sort is unchecked against measurements", "r²SCAN": -3.94, "HSE06": -3.97, "PBEsol": -3.93}, {"member": "SF4", "note": "2p3/2 of S in FS, bonded to F, and to Si of the surface; counted from free SF4's S bonded to 4 F; its own record has a doubt; its sort is unchecked against measurements. Its energy was slow to settle, probably as electrons drifted into a level that the hole pulls down, so every functional's value may include some or all of that transfer.", "r²SCAN": -9.29, "HSE06": -9.55, "PBEsol": -9.03}], "agreement": {"margin": 0.1, "all methods": {"on_each_member's_sign": {"agree": 2, "disagree": 0}, "on_each_pair's_order": {"agree": 1, "disagree": 0}}, "HSE06 against r²SCAN": {"on_each_member's_sign": {"agree": 2, "disagree": 0}, "on_each_pair's_order": {"agree": 1, "disagree": 0}, "mean_difference": -0.145, "mean_absolute_difference_as_percent_of_the_mean_size": 2.2, "mean_absolute_difference_in_changes_between_members_as_percent_of_their_mean_size": 4.3}, "PBEsol against r²SCAN": {"on_each_member's_sign": {"agree": 2, "disagree": 0}, "on_each_pair's_order": {"agree": 1, "disagree": 0}, "mean_difference": 0.135, "mean_absolute_difference_as_percent_of_the_mean_size": 2.0, "mean_absolute_difference_in_changes_between_members_as_percent_of_their_mean_size": 4.7}}}, {"quantity": "F 1s binding energy from the clean face's vacuum level, in eV", "methods_and_checks": ["Plane-wave PAW DFT in VASP 6.6.1, as the difference of total energies with and without a core hole, corrected on a surface for the hole's periodic images. Each functional takes the same structure, which r²SCAN+rVV10 in our DFT code relaxed, mostly from a learned potential's proposal. Each element's binding energies are tied to one measured line, so the functionals' agreement on their size shows little, and it's their changes between members that test them. The runs have a frozen core, and on our test molecules r²SCAN's 2p shifts of Al, Si, P and S were on average 6 to 7% larger than all-electron PySCF's, by up to 0.6 eV, and some metals' were off by as large a share or more. A small shift whose initial- and final-state parts nearly cancel can be off by a larger one. A member with unlike atoms of an element gives the sort that its note names. Unless the quantity names an element, that atom can be of another element from one member to the next, as the one that binds comes first. Outside metals each face has its own zero, its vacuum level, so a change of binding energy between faces includes that of their potentials, and spectra wouldn't show it as it stands. Members can differ in their site and coverage, and their own records have the known errors."], "members": [{"member": "SiF4", "note": "1s of F, bonded to Si of the surface; its sort is unchecked against measurements", "r²SCAN": 690.51, "HSE06": 690.39, "PBEsol": 690.43}, {"member": "SF4", "note": "1s of F, bonded to Si of the surface; its own record has a doubt; its sort is unchecked against measurements", "r²SCAN": 690.39, "HSE06": 690.26, "PBEsol": 690.32}], "agreement": {"margin": 0.1, "all methods": {"on_each_member's_sign": {"agree": 2, "disagree": 0}, "on_each_pair's_order": {"agree": 1, "disagree": 0}}, "HSE06 against r²SCAN": {"on_each_member's_sign": {"agree": 2, "disagree": 0}, "on_each_pair's_order": {"agree": 1, "disagree": 0}, "mean_difference": -0.125, "mean_absolute_difference_as_percent_of_the_mean_size": 0.0, "mean_absolute_difference_in_changes_between_members_as_percent_of_their_mean_size": 8.3}, "PBEsol against r²SCAN": {"on_each_member's_sign": {"agree": 2, "disagree": 0}, "on_each_pair's_order": {"agree": 1, "disagree": 0}, "mean_difference": -0.075, "mean_absolute_difference_as_percent_of_the_mean_size": 0.0, "mean_absolute_difference_in_changes_between_members_as_percent_of_their_mean_size": 8.3}}}, {"quantity": "shift from the substrate's own line, of a surface atom that the species has changed, in eV", "methods_and_checks": ["Plane-wave PAW DFT in VASP 6.6.1, as the difference of total energies with and without a core hole, corrected on a surface for the hole's periodic images. Each functional takes the same structure, which r²SCAN+rVV10 in our DFT code relaxed, mostly from a learned potential's proposal. Each element's binding energies are tied to one measured line, so the functionals' agreement on their size shows little, and it's their changes between members that test them. The runs have a frozen core, and on our test molecules r²SCAN's 2p shifts of Al, Si, P and S were on average 6 to 7% larger than all-electron PySCF's, by up to 0.6 eV, and some metals' were off by as large a share or more. A small shift whose initial- and final-state parts nearly cancel can be off by a larger one. A member with unlike atoms of an element gives the sort that its note names. Unless the quantity names an element, that atom can be of another element from one member to the next, as the one that binds comes first. Outside metals each face has its own zero, its vacuum level, so a change of binding energy between faces includes that of their potentials, and spectra wouldn't show it as it stands. Members can differ in their site and coverage, and their own records have the known errors."], "members": [{"member": "SiF4", "note": "2p3/2 of surface Si bonded to 3 Si, and to F of the species; its sort is unchecked against measurements", "r²SCAN": 1.17, "HSE06": 1.18, "PBEsol": 1.06}, {"member": "SF4", "note": "2p3/2 of surface Si bonded to 3 Si, and to F of the species; its own record has a doubt; its sort is unchecked against measurements", "r²SCAN": 1.01, "HSE06": 1.03, "PBEsol": 0.91}], "agreement": {"margin": 0.1, "all methods": {"on_each_member's_sign": {"agree": 2, "disagree": 0}, "on_each_pair's_order": {"agree": 1, "disagree": 0}}, "HSE06 against r²SCAN": {"on_each_member's_sign": {"agree": 2, "disagree": 0}, "on_each_pair's_order": {"agree": 1, "disagree": 0}, "mean_difference": 0.015, "mean_absolute_difference_as_percent_of_the_mean_size": 1.4, "mean_absolute_difference_in_changes_between_members_as_percent_of_their_mean_size": 6.3}, "PBEsol against r²SCAN": {"on_each_member's_sign": {"agree": 2, "disagree": 0}, "on_each_pair's_order": {"agree": 1, "disagree": 0}, "mean_difference": -0.105, "mean_absolute_difference_as_percent_of_the_mean_size": 9.6, "mean_absolute_difference_in_changes_between_members_as_percent_of_their_mean_size": 6.2}}}]}